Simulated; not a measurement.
{"formula": "Am2Ge", "space_group": "P-62m", "property": "orbital make-up of the electronic states", "method": {"name": "r²SCAN, with Löwdin's projections of the states", "program": "our DFT code", "known_error": "In our tests on 61 crystals, our DFT code and VASP agreed within 0.05 eV on a centre and 1 point on a share nine times in ten, but another choice of orbitals often changes a share by 10 to 60% of itself, and typically moves a centre by 0.1 eV, or by 0.3 for an early metal's d and 0.7 for a metal's p."}, "notes": ["Our DFT code projects the states on free atoms' orbitals, made orthogonal by Löwdin's method, and our own script averages over energy, so counts and shares are approximate.", "A shell's centre is the mean energy of the middle 80% of its filled states, over all its element's atoms, and its marks are the means around their 10% and 90% points. Its count includes its share of the bonds, so a formally empty shell has one too.", "Energies are from the Fermi level, and states are counted down to −12 eV, or −17 for Am 6d, Ge 4s and Ge 4p. A shell may have gaps between its marks, so its centre is a mean and needn't be a level. Weight in a distant band can pull a mark far out, and the centre too.", "In reality the 5f states of Am are much changed by spin–orbit coupling and by correlation, which are left out, so their figures are only a rough guide.", "Densities of states are of both spins, and are converged to about 5%, except beside narrow peaks and in dips. Those at the Fermi level are averaged over about 0.1 eV, so beside a steep edge they take in its tail.", "The rest of the states lies in shells that aren't named, such as most elements' outer s, or in no orbital, as between the atoms. Most metals' empty p shells aren't projected on, so their neighbours' counts and shares take in part of that weight.", "The d shell of Am is wide enough to take in part of the neighbours' states, so its weight in the filled states and at the Fermi level can be too high.", "The remaining notes are on the crystal's structure and ground state.", "Nearly all the compounds of Am from which the hull is built are copies of like elements' compounds, so a missing competing phase is likelier than usual.", "A partly filled 5f shell has several states in r²SCAN, and a calculation can end in one that is up to 0.1 eV per atom above the lowest, with another gap and another ranking of the magnetic orders. In our tests, r²SCAN's volumes for metals with moments on americium ran from 4 to 15% too large. In our tests against measurement, r²SCAN bound trivalent americium too weakly, by about 0.8 eV for each Am atom, and tetravalent by 0.4. So it can make americium divalent where it really isn't.", "The ground state's moments on americium are the spins alone, without the orbital moments that spin–orbit coupling brings. In trivalent americium, the usual kind, the orbital moment cancels the spin, so americium may really have no moment.", "DFT can miss strong correlation in the 5f bands of americium, so the real states at the Fermi level may be quite different.", "r²SCAN can give a metal moments that are too large, or that the real one lacks, and can choose the wrong order."], "caution": "The crystal's structure or ground state is in some doubt; see the notes after the results.", "values": {"filled_shells": {"Am 6d": {"electrons_per_atom": 1.8, "centre_eV": -2.18, "lower_mark_eV": -7.1, "upper_mark_eV": -0.5}, "Am 5f": {"electrons_per_atom": 6.7, "centre_eV": -0.75, "lower_mark_eV": -1.2, "upper_mark_eV": -0.4}, "Ge 4s": {"electrons_per_atom": 1.2, "centre_eV": -7.91, "lower_mark_eV": -8.4, "upper_mark_eV": -6.9}, "Ge 4p": {"electrons_per_atom": 2.7, "centre_eV": -1.69, "lower_mark_eV": -3.1, "upper_mark_eV": -0.7}}, "states_at_the_fermi_level_per_eV_per_atom": 0.81, "mean_states_per_eV_per_atom_in_ranges_from_the_fermi_level": {"−1.5 to 0 eV": 3.48, "−0.3 to 0 eV": 1.14, "0 to 0.3 eV": 0.68, "0 to 1.5 eV": 0.68}, "shares_at_the_fermi_level_percent": {"Am 5f": 51, "Am 6d": 35, "Ge 4p": 10, "Ge 4s": 1, "the rest": 4}, "states_at_the_fermi_level_per_eV_per_atom_of_its_element": {"Am 6d": 0.43, "Am 5f": 0.61, "Ge 4s": 0.019, "Ge 4p": 0.23}}, "structure": {"cell": {"a": 7.93, "c": 4.508}, "sites": [["Am", "3f", 0.4083, 0, 0], ["Am", "3g", 0.7398, 0, 0.5], ["Ge", "1a", 0, 0, 0], ["Ge", "2d", "1/3", "2/3", 0.5]], "relaxed_in": "r²SCAN", "starting_structure": "a guess, made by putting other elements into another crystal's structure, with its cell estimated from like compounds, by learned potentials and a fit to DFT's volumes"}, "ground_state": {"method": "r²SCAN", "program": "our DFT code", "energy_above_hull_meV_per_atom": 12, "magnetic_order": "ferromagnetic"}, "notes_on_the_results": {"notes": ["Within 1.5 eV of the Fermi level the density of states, per eV and atom and averaged over about 0.1 eV, is highest (6.08) at −0.55 eV. It stays above half of that from −1.18 to −0.38 eV. Within 1.5 eV of the Fermi level it is lowest (0.57) at +0.65 eV.", "The remaining notes are on the crystal's structure and ground state.", "The crystal lies 12 meV per atom above another structure of this formula, one built by analogy with a form of Eu₂Ge, in space group Pnma.", "Spin–orbit coupling takes the ground state's density of states at the Fermi level from 0.81 to 1.06 per eV per atom. So large a change may come from a sharp peak, and is then unreliable."]}, "run_times": {"this_property": ["Our DFT code, r²SCAN single point with density of states (9 atoms, 200 k-points, 1,500-point k-mesh for the density of states, spin-polarised): 65 s on 16 vCPUs (Intel Xeon)."]}}